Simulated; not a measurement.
{"formula": "Bi3CoO6", "space_group": "Cmc2_1", "property": "refractive index and optical absorption", "method": {"name": "r²SCAN+U by independent particles, moved to HSE06's gap, without excitons, local fields, phonons or spin–orbit coupling", "program": "dft", "known_error": "We have no test on magnets, and in our tests on 54 other crystals with direct gaps over 1.2 eV, it missed the refractive index measured below the gap by 3% on average."}, "notes": ["In a magnet one shift for all transitions is crude, and those within an ion's own shell, which colour many such crystals, are missing. If p, d or f levels of Bi form a band edge, spin–orbit coupling mixes them, which can brighten a weak or forbidden transition, though not one that parity forbids, and can shrink the spread between polarisations.", "The onsets share the error of HSE06's gap. In our tests on 44 magnetic insulators of 3d metals, HSE06 missed the measured gap, mostly an edge of absorption, by 0.7 eV on average, and was usually too wide.", "The remaining notes are on the crystal's structure and ground state.", "In our tests on oxides, the gap in r²SCAN with a U missed measured ones by 0.5 eV on average, and was about as often too wide as too narrow.", "r²SCAN+U can choose the wrong magnetic order, or give one to a crystal that really has none."], "structure": {"cell": {"a": 9.57, "b": 11.808, "c": 5.444}, "sites": [["Bi", "4a", 0, 0.1018, 0], ["Bi", "8b", 0.1961, 0.3799, -0.0078], ["Co", "4a", 0, 0.3104, 0.5412], ["O", "4a", 0, 0.2722, 0.2207], ["O", "4a", 0, 0.4377, 0.7292], ["O", "8b", 0.1499, 0.0352, 0.2621], ["O", "8b", 0.1648, 0.248, 0.7051]], "relaxed_in": "r²SCAN+U (U = 2.3 eV on Co)", "starting_structure": "a calculated one from the Alexandria database"}, "values": {"refractive_index_at_long_wavelengths": 2.39, "electronic_permittivity": 5.69, "refractive_index_at_589_nm": 2.55, "refractive_index_at_589_nm_by_polarisation": {"along a": 2.52, "along b": 2.46, "along c": 2.66}, "birefringence_at_long_wavelengths": 0.138, "birefringence_at_589_nm": 0.203, "abbe_number": null, "onset_of_direct_absorption_at_1_per_μm_eV": 2.66, "onset_above_band_gap_eV": 0.17, "onset_of_direct_absorption_at_10_per_μm_eV": 2.99, "direct_absorption_at_589_nm_per_μm": 0, "efficiency_of_an_ideal_solar_cell_0.5_μm_thick_by_direct_absorption_percent": 8.8}, "ground_state": {"method": "r²SCAN+U", "program": "dft", "energy_above_hull_meV_per_atom": 89, "magnetic_order": "antiferromagnetic"}, "notes_on_the_results": {"notes": ["Every transition is moved up by 1.07 eV, which makes the least direct gap 2.66 eV, as in HSE06. The band gap in HSE06 is 2.50 eV, and without phonons nothing is absorbed between the two.", "The transition across r²SCAN+U's least direct gap is weak: its Kane energy 2|p|²/m is 0.05 eV, as a mean over polarisations (0.15 along a, 0.00 along b and 0.00 along c). That is summed over the 2 transitions within about 0.03 eV of the lowest. The first transition at that point whose mean Kane energy is 1 eV or more lies 2.05 eV higher.", "Some polarisation reaches 1 per μm at 2.66 eV, and at 2.78 eV all of them do, a spread of 0.12 eV. By axis, it is first reached at 2.66 eV along a, 2.78 eV along b and 2.71 eV along c.", "Up to 10 eV, the mean ε₂, smoothed, has peaks of 2.4 at 3.4 eV and 7.5 at 7.0 eV.", "The mean index rises by 0.2276 from 656 to 486 nm, for an Abbe number of 6.8, which doesn't count, since the crystal absorbs at or near those wavelengths.", "Sunlight (AM1.5G) offers 6.2 mA/cm² above the band gap of 2.50 eV, of which a film 500 nm thick on a mirror, with no reflection at its front, absorbs 4.4 by direct transitions. With only the radiative loss of a perfect absorber with that gap, a film's efficiency would be 8.8%."]}, "run_times": {"this_property": ["HSE06 single point with band energies (40 atoms, 18 k-points, bands at 9 k-points, spin-polarised): 3.5 min on 32 vCPUs (AMD EPYC).", "r²SCAN+U single point with independent-particle optics, 2 runs (40 atoms, 60 k-points, spin-polarised): 1.7 min (1 k-point for the optics, 78 empty bands) and 43 min (147 empty bands) on 16 vCPUs (AMD EPYC).", "Together these used 14 vCPU-hours."]}}